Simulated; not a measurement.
{"formula": "Sb2O3", "space_group": "Pccn", "property": "point defect", "of": {"defect": "Sn on Sb's site"}, "method": {"name": "HSE06 supercell at one k-point, with the atoms held where r²SCAN left them after a search in PBEsol, and corrected for its size", "program": "VASP 6.6.1, with our DFT code for the band gap and the permittivities, and pydefect 0.10.1 for the correction", "known_error": "Twenty donors' levels were 0.13 eV from measured ones on average, but the eight deeper than 0.1 eV were 0.3 off and the worst 1.2; it binds localised holes less deeply than our study in r²SCAN, by up to 2 eV in the widest gaps."}, "notes": ["VASP then ran HSE06 on four of the defect's structures and on the perfect cell, with the atoms held. Those are the states that were stable in r²SCAN or might become so, and the hybrid hasn't tested any other charge. The valence-band top is the perfect cell's highest level, moved by r²SCAN's step from its k-point to the true top, and the gap of 3.2 eV is HSE06's by our DFT code. These values leave out spin–orbit coupling, which hardly changes the ground state's gap.", "Only the nearest neighbours are listed, so longer bonds may be left out.", "The remaining notes are on the crystal's structure and ground state.", "The gap in r²SCAN is typically 20 to 30% too narrow, by our tests."], "caution": "Some of these results are doubtful; see the notes after them.", "structure": {"cell": {"a": 5.029, "b": 12.519, "c": 5.438}, "sites": [["Sb", "8e", 0.0465, 0.1274, 0.1786], ["O", "4c", 0.25, 0.25, 0.0247], ["O", "8e", 0.152, 0.0592, 0.8567]], "relaxed_in": "r²SCAN", "starting_structure": "a measured one from the Crystallography Open Database"}, "values": {"host_band_gap_eV": 3.19, "stable_charges": [1, -1], "further_charges_may_be_stable": true, "transition_levels": [{"charges": "+1/-1", "above_valence_band_eV": 0.81, "below_conduction_band_eV": 2.39}]}, "ground_state": {"method": "r²SCAN", "program": "our DFT code", "energy_above_hull_meV_per_atom": 0, "magnetic_order": "none"}, "notes_on_the_results": {"notes": ["Charges from +1 to −1 were calculated, in a supercell of 80 atoms whose images lie 10.9 Å apart. There, at one mean-value k-point, away from Γ, VASP relaxed eight defect structures with PBEsol, and then, with r²SCAN, the best at each charge that the defect held. A relaxation stops, often at its first step in the second functional, once it is predicted to gain under 4 meV more in the first or 8 meV in the second, and that gain is counted. One that runs out of steps may have up to 50 meV left. The size correction (after Kumagai and Oba) uses a static permittivity taken as 13 to over 200 by axis. In our DFT code's perturbation theory with r²SCAN a polar vibration is too near zero in frequency to fix the permittivity, and that vibration is taken as real and very soft.", "As the Fermi level rises through the gap, the defect's charge goes from +1 to −1. (+1/−1) lies 0.81 eV above the valence-band top and 2.39 eV below the conduction-band bottom. It takes more than one electron at once, but there the charge 0 lies 0.03 eV higher, so near that a negative U isn't shown.", "Counting from the valence-band top, the study from r²SCAN's energies, in the same gap, has (+1/0) unsettled at 0.63 eV; (0/−1) at 0.99 eV. That study's energy at a charge of 0 isn't plain r²SCAN's, whose self-interaction tends to spread a carrier. The trapped hole's energy is taken from its orbital, as calculated in the same structure without that carrier.", "At a charge of −1, it has 4 O at 2.14 to 2.48 Å, where Sb had 4 O at 1.99 to 2.55 Å. At a charge of +1, it has 5 O at 1.98 to 2.19 Å, where Sb had 3 O at 1.99 to 2.03 Å, and lies 0.3 Å off the site, and one O atom has moved 0.8 Å towards the defect's site.", "With self-interaction taken out, the study in r²SCAN traps a hole 0.99 eV from the valence-band top, at a charge of 0. Methods can differ by half an eV or more on such a carrier, even on one structure.", "HSE06 often makes so wide a gap too narrow, by a few tenths of an eV or, in the widest, by over 2 eV, so levels may lie further from one edge or both than is given, and one just inside the true gap may be missed.", "Another form of this crystal is 2 meV per atom lower, so this one may be unstable to a distortion that this supercell can't hold."]}, "run_times": {"this_property": ["Our DFT code, r²SCAN single point, 2 runs (20 atoms): 15 s (36 k-points) and 28 s (120 k-points) on 4 vCPUs (AMD EPYC).", "Our DFT code, HSE06 single point (20 atoms, 36 k-points): 77 s on 16 vCPUs (AMD EPYC).", "Our DFT code, r²SCAN single point with band energies (20 atoms, 64 k-points, bands at 4 k-points): 23 s on 4 vCPUs (AMD EPYC).", "Our DFT code, r²SCAN DFPT Γ-point phonons, permittivity and Born charges with their ground state (20 atoms, 48 k-points, further k-points of its own for the field's response): 67 s on 16 vCPUs (AMD EPYC).", "Our DFT code, r²SCAN DFPT Γ-point phonons with their ground state (20 atoms, 160 k-points): 1.9 min on 16 vCPUs (AMD EPYC).", "pydefect, finite-size charge corrections, 16 runs: 2 to 4 s each on 4 vCPUs, summing to 47 s.", "Its runs, timed or not, include those on the perfect crystal, and the semilocal search for the defect's structures."]}}